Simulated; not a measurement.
{"formula": "Ce2Te4O11", "space_group": "C2/c", "property": "magnetic ground state among collinear orders", "method": {"name": "r²SCAN+U (U = 1 eV on Ce)", "program": "dft", "known_error": "On oxides and halides of Ce and uranium we have tested it on only two measured magnets, which are too few to give its error."}, "notes": ["The moments are spins alone, and a site's is that within a sphere whose radius is about 0.4 of its atom's shortest bond.", "The values with spin–orbit coupling rest on a further run, with no atom moved and the spins started along c. All the others leave it out. A small change in Ce's spin doesn't show that the coupling matters little.", "The electrons with a U may settle in several states, and this is the lowest that a search found in this cell. The moment on Ce is the spin alone, without the orbital moment, which opposes the spin and is usually larger.", "In our tests on UO₂, CeO₂ and CeF₃, the gap in r²SCAN+U was about 1 to 3 eV too narrow (against the measured gaps in Chen and Kaltsoyannis, J. Phys. Chem. C 126, 11426, 2022; Lukens et al., Chemical Science, 2023; and Itoh et al., Journal of Luminescence, 2009)."], "caution": "Some of these results are doubtful; see the notes after them.", "structure": {"cell": {"a": 12.784, "b": 5.29, "c": 16.475, "beta": 105.34}, "sites": [["Ce", "8f", 0.1182, 0.2467, 0.0376], ["Te", "8f", 0.1186, 0.2267, 0.7014], ["Te", "8f", 0.1315, 0.2194, 0.3724], ["O", "4e", 0, 0.6522, 0.25], ["O", "8f", 0.0262, 0.0932, 0.6018], ["O", "8f", 0.0751, 0.3773, 0.4536], ["O", "8f", 0.1437, 0.4494, 0.1705], ["O", "8f", 0.2058, 0.042, 0.9414], ["O", "8f", 0.2517, 0.4268, 0.3722]], "relaxed_in": "r²SCAN+U (U = 1 eV on Ce)", "starting_structure": "a measured one from the Crystallography Open Database"}, "values": {"magnetic_order": "ferromagnetic", "kind_of_order_is_decided_in_this_method": false, "net_moment_μB_per_formula_unit": 2.0, "magnetisation_T": 0.087, "site_moments_μB": {"Ce": 0.94}, "with_spin_orbit": {"sizes_of_spin_moments_μB": {"Ce": 0.93}, "net_spin_moment_μB_per_formula_unit": 1.98}, "without_it_on_the_same_k_points": {"sizes_of_spin_moments_μB": {"Ce": 0.94}, "net_spin_moment_μB_per_formula_unit": 2.0}, "list_of_orders": [{"order": "parallel spins", "energy_meV_per_magnetic_atom": 0}, {"order": "spins opposed in none of the Ce–Ce pairs at 3.89 Å, none at 3.94 Å and all at 7.41 Å", "energy_meV_per_magnetic_atom": 0.0}, {"order": "spins opposed in none of the Ce–Ce pairs at 3.89 Å, half at 3.94 Å and half at 7.41 Å", "energy_meV_per_magnetic_atom": 0.0}, {"order": "spins opposed in none of the Ce–Ce pairs at 3.89 Å, all at 3.94 Å and none at 7.41 Å", "energy_meV_per_magnetic_atom": 0.1}, {"order": "spins opposed in all of the Ce–Ce pairs at 3.89 Å, none at 3.94 Å and all at 7.41 Å", "energy_meV_per_magnetic_atom": 0.1}]}, "ground_state": {"method": "r²SCAN+U", "program": "dft", "energy_above_hull_meV_per_atom": 0}, "notes_on_the_results": {"notes": ["By their coarse meshes of k-points, the list's energies can be several meV off.", "The lowest orders that were compared lie within 1 meV per magnetic atom of each other, so in this method the crystal would order only below about 10 K, if at all, unless other pairs of spins couple more strongly.", "The magnetic order is undecided, since the lowest states are too close to rank with confidence. One of them has opposed spins and no net moment, and the values are for another.", "This is the lowest state found from 14 collinear starts. The list's distances and energies, per Ce, are from rougher runs with fewer k-points, on the structure relaxed from parallel spins. With the full k-points, and relaxed only where that promised a gain, the best other state lies within 0.1 meV per Ce of it. In the rougher runs, an opposed order at +0.2 meV per Ce has a gap in r²SCAN+U that is 0.08 eV wider than parallel spins'. The list leaves out further states, from +0.1 up."]}}